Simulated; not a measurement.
{"formula": "Ho3Ga5O12", "space_group": "Ia-3d", "property": "band gap", "method": {"name": "HSE06, without phonons or spin–orbit coupling", "program": "our DFT code", "known_error": "In our tests on crystals other than halides to which it gave 4 to 6 eV, HSE06 missed 14 measured band gaps by 0.4 eV on average, nearly always too narrow, and 28 edges of absorption by as much, either way."}, "notes": ["Real 4f levels can lie within the gap, and absorb light below it.", "The remaining notes are on the crystal's structure and ground state.", "Ho is calculated as trivalent, with its 4f electrons held in the core, so their moment and levels are left out. Its PAW file is pslibrary's, regenerated with an added f projector that was set by agreement with VASP."], "values": {"band_gap_eV": 5.31, "gap_type": "direct", "valence_top_at": "Γ", "conduction_bottom_at": "Γ", "least_direct_gap_eV": 5.31}, "structure": {"cell": {"a": 12.233}, "sites": [["Ho", "24c", 0.125, 0, 0.25], ["Ga", "16a", 0, 0, 0], ["Ga", "24d", 0.375, 0, 0.25], ["O", "96h", 0.0272, 0.0561, 0.6501]], "relaxed_in": "r²SCAN", "starting_structure": "a measured one from the Crystallography Open Database"}, "ground_state": {"method": "r²SCAN", "program": "our DFT code", "energy_above_hull_meV_per_atom": 0, "band_gap_eV": 4.24, "magnetic_order_without_4f_moments": "none"}, "run_times": {"this_property": ["Our DFT code, HSE06 single point with band energies (80 atoms, 2×2×2 k-mesh, bands at 1 k-point): 9.3 min on 32 vCPUs (Intel Xeon)."]}}